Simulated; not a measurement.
{"material": "amorphous SiO₂/largely crystalline HfO₂ with an oxide layer of C", "family": "dipole layers between amorphous silica and largely crystalline hafnia", "design": {"dopant": "C", "codopant": null, "share": 50}, "added_cations_1e14_per_cm2": {"C": 7.26}, "method": "Learned potentials made this structure. NEP89 quenched the two films, and PET-MAD relaxed them, and then, with every mass set to 25 u, melted the middle of the stack at 5000 K, held it at 3200 K for 4.5 ps, cooled it to 1400 K in 9 ps and then to 100 K, and relaxed it. r²SCAN at 500 eV (PAW, Γ point, dipole correction) then relaxed it for up to 12 steps, towards 0.12 eV/Å. Atoms tagged 0 stayed where the potentials put them, and those tagged 2 moved as one body. The undoped stacks' and crystalline oxides' values were calculated beforehand in the DFT code, with the same PAW files. A threshold shift is the vacuum step of a blank, which is the same stack with a layer of HfO₂, less this stack's. In trials with C alone, no chain of bonds joined the silica to the hafnia in 12 of 16 cells. The shift of such a cell is that of two separate faces with the oxide between them, and not of a bonded gate stack. About half of the carbon was free CO₂.", "check_against_measurements": "This method missed its check: for six elements, differences between mean shifts were 0.32 V off, where 0.25 was allowed and predicting no change gives 0.44. That supports a large change's direction, and not its size. The other quantities are unchecked. No measured shift was compared for C.", "limits": "There is no silicon channel, gate metal or fixed charge, and the layer was put at the interface by hand. The potentials have no explicit long-range electrostatics. PET-MAD's energies favour large dipoles more than r²SCAN's do, so it probably exaggerates differences between layers. The slab's free faces can set its gap. The melt's height is fixed by an assumed volume for each oxide, which the added thickness mostly repeats.", "note": "This is one small glass. Its step scatters from glass to glass by 0.6 to 1.2 V, depending on the layer, so only the mean of many is a prediction. A state's shares are as the DFT code divides it among the atoms, and another division would give other shares.", "zero_of_the_shifts": "The blank only adds HfO₂ to HfO₂, which should shift nothing, yet its vacuum step lies 0.26 ± 0.05 V from that of the stack with no layer, for an unknown cause. So the zero of these shifts is unsure by about that much, and those from the blank were mostly more negative than the measured ones.", "left_out_of_the_mean_because": "the gap was under 0.2 eV", "r2SCAN": {"vacuum_step_hafnia_less_silica_eV": -0.124, "slab_gap_eV": 0.037, "highest_filled_state_shares": {"O": 0.82, "Si": 0.0, "Hf": 0.06, "C": 0.12}, "lowest_empty_state_shares": {"O": 0.9, "Si": 0.0, "Hf": 0.03, "C": 0.07}, "threshold_shift_V": -0.902, "largest_force_left_eV_per_angstrom": 0.715, "dopants": {"C": {"effective_coordination_number": 1.92, "oxygen_bond_angstrom": 1.179, "share_of_its_oxygens_on_Si": 0.12, "share_of_its_oxygens_on_Hf": 0.19}}, "Si_O_Si_bridges": 47, "oxygens_on_one_Si": 2, "O_O_bonds": 1}, "structure_from_the_learned_potentials": {"cell_angstrom": [10.5, 10.5, 30.0], "elements": "O Si O Si O O O O O O Si O Si O O O O Si O Si O O O Si O O Si O O O O Si Si Si O O Si O Si O O O O O O O Si Si Si O Si O Si Si O Si O O O O Si O Si Si O O O O O O Si O O Hf O O O O O O O Hf O O Hf O O Hf Hf Hf Hf O O O O O Hf O O O O O Hf O Hf Hf Hf O Hf O Hf Hf O O O Hf O Hf Hf O O O O Hf O O O O O O Hf O O Hf O O Hf O O Hf Hf O O O O C O C O O C O O C O O O O O O O O C O O C C C", "tags": "100011000101101101011011100110011111000111001110001001111000010000000100112112122211122211122211212112212121122112112112212212222112221121122211111111111111111111111111", "positions_angstrom": [[1.134, 3.162, 10.049], [8.499, 0.38, 6.261], [6.005, 5.307, 7.854], [9.253, 5.872, 6.796], [6.626, 1.966, 11.889], [6.897, 3.729, 9.838], [2.183, 1.842, 8.042], [8.112, 10.235, 7.704], [0.698, 2.908, 6.122], [6.13, 9.04, 9.149], [9.8, 2.844, 6.969], [9.377, 5.64, 10.55], [0.981, 1.859, 9.106], [5.594, 0.103, 7.235], [2.906, 3.565, 11.876], [9.0, 0.977, 11.291], [1.512, 9.627, 7.711], [6.49, 8.535, 10.634], [10.091, 1.973, 8.305], [9.183, 7.036, 9.732], [4.342, 4.021, 9.581], [7.318, 10.379, 5.249], [6.887, 0.976, 9.573], [4.016, 4.47, 11.112], [6.969, 9.784, 11.57], [7.854, 5.862, 5.964], [1.434, 7.113, 5.947], [10.496, 7.961, 10.198], [0.267, 9.728, 12.198], [1.994, 0.681, 5.682], [9.397, 4.352, 7.335], [0.718, 8.286, 11.653], [0.075, 0.652, 11.494], [1.34, 3.229, 11.654], [8.116, 4.022, 12.146], [5.103, 7.935, 11.261], [5.011, 2.874, 6.046], [5.503, 6.865, 5.746], [4.252, 7.87, 5.754], [7.785, 7.578, 10.403], [2.32, 8.13, 11.901], [0.848, 0.563, 10.061], [9.069, 6.907, 8.06], [4.816, 9.271, 5.038], [3.041, 8.253, 9.583], [3.451, 5.977, 11.04], [6.757, 3.528, 11.458], [2.5, 8.381, 8.102], [2.096, 2.129, 6.438], [8.59, 2.023, 6.239], [3.536, 7.581, 10.959], [5.71, 4.23, 5.465], [5.738, 3.947, 8.73], [9.39, 4.988, 12.041], [0.357, 4.346, 12.242], [7.398, 0.778, 11.106], [9.248, 5.746, 13.536], [1.685, 7.072, 7.566], [0.053, 6.23, 5.828], [9.991, 10.393, 5.955], [1.025, 9.971, 6.18], [5.422, 4.331, 11.938], [6.66, 10.376, 8.417], [6.28, 5.552, 6.252], [3.852, 8.416, 7.221], [5.303, 1.534, 5.164], [3.381, 3.003, 6.012], [5.571, 2.79, 7.591], [1.128, 8.597, 5.352], [0.855, 1.819, 12.315], [5.718, 0.02, 5.612], [2.946, 6.941, 5.261], [1.168, 2.64, 21.147], [8.35, 9.447, 19.501], [6.416, 9.22, 23.142], [8.196, 0.557, 17.291], [1.155, 7.863, 21.082], [6.414, 3.974, 23.143], [9.936, 5.373, 19.363], [8.166, 3.648, 24.954], [8.166, 8.899, 24.955], [4.664, 5.088, 23.437], [5.938, 6.506, 14.271], [1.19, 0.09, 21.272], [9.931, 1.52, 20.816], [9.915, 9.222, 23.139], [1.172, 1.205, 24.902], [8.164, 10.337, 23.429], [1.153, 4.082, 19.715], [2.905, 1.504, 20.812], [8.165, 4.068, 19.608], [9.918, 1.247, 22.948], [4.666, 1.205, 24.901], [2.912, 3.975, 23.144], [6.397, 2.835, 19.251], [10.012, 0.155, 19.315], [4.666, 10.336, 23.43], [4.681, 7.872, 21.11], [1.163, 3.646, 24.962], [9.986, 8.181, 19.229], [6.373, 10.431, 19.435], [6.415, 6.498, 22.952], [2.914, 7.752, 24.533], [8.151, 5.372, 21.269], [2.914, 2.499, 24.529], [4.667, 4.036, 19.645], [9.915, 2.501, 24.53], [1.316, 9.176, 17.217], [1.197, 9.315, 19.644], [1.16, 8.899, 24.956], [1.165, 5.086, 23.436], [9.881, 6.77, 20.77], [4.617, 0.106, 21.318], [2.917, 1.252, 22.942], [8.221, 0.102, 21.24], [2.901, 6.729, 20.805], [4.661, 3.646, 24.958], [6.376, 6.68, 20.792], [4.568, 9.351, 19.729], [9.918, 3.971, 23.143], [8.158, 1.209, 24.899], [1.161, 5.35, 21.302], [1.171, 6.458, 24.906], [1.164, 10.338, 23.428], [8.041, 7.893, 20.782], [2.92, 6.502, 22.949], [2.913, 9.226, 23.147], [9.914, 6.497, 22.952], [8.167, 6.457, 24.907], [2.888, 5.351, 19.347], [6.426, 1.461, 20.792], [6.413, 1.248, 22.943], [4.666, 8.895, 24.955], [6.416, 7.749, 24.534], [2.877, 2.904, 19.289], [8.162, 2.613, 21.055], [9.915, 7.754, 24.531], [4.658, 5.319, 21.27], [5.932, 7.871, 18.948], [6.413, 2.5, 24.527], [8.167, 5.087, 23.434], [4.665, 6.455, 24.911], [9.952, 2.914, 19.293], [4.67, 2.604, 21.076], [2.022, 4.187, 16.644], [6.78, 8.46, 18.005], [8.157, 4.204, 17.354], [9.123, 8.717, 15.407], [10.493, 7.209, 12.61], [9.781, 9.649, 15.182], [2.106, 8.715, 16.492], [2.943, 0.117, 19.322], [0.384, 6.719, 14.775], [8.026, 1.228, 16.4], [3.475, 1.144, 14.795], [6.403, 5.301, 19.346], [4.761, 10.09, 13.649], [9.226, 4.182, 16.704], [2.905, 8.141, 19.285], [3.889, 5.445, 14.511], [6.306, 8.755, 16.945], [2.894, 8.284, 15.776], [4.917, 5.977, 14.392], [8.461, 7.797, 15.624], [4.281, 4.137, 17.168], [4.123, 0.368, 14.22], [3.147, 4.165, 16.884], [10.272, 6.57, 13.764]]}, "structure_after_r2SCAN": {"cell_angstrom": [10.5, 10.5, 30.0], "elements": "O Si O Si O O O O O O Si O Si O O O O Si O Si O O O Si O O Si O O O O Si Si Si O O Si O Si O O O O O O O Si Si Si O Si O Si Si O Si O O O O Si O Si Si O O O O O O Si O O Hf O O O O O O O Hf O O Hf O O Hf Hf Hf Hf O O O O O Hf O O O O O Hf O Hf Hf Hf O Hf O Hf Hf O O O Hf O Hf Hf O O O O Hf O O O O O O Hf O O Hf O O Hf O O Hf Hf O O O O C O C O O C O O C O O O O O O O O C O O C C C", "tags": "100011000101101101011011100110011111000111001110001001111000010000000100112112122211122211122211212112212121122112112112212212222112221121122211111111111111111111111111", "positions_angstrom": [[1.095, 3.176, 10.063], [8.499, 0.38, 6.261], [6.005, 5.307, 7.854], [9.253, 5.872, 6.796], [6.632, 1.967, 11.875], [6.891, 3.72, 9.834], [2.183, 1.842, 8.042], [8.112, 10.235, 7.704], [0.698, 2.908, 6.122], [6.156, 9.039, 9.153], [9.8, 2.844, 6.969], [9.412, 5.636, 10.496], [0.981, 1.868, 9.118], [5.594, 0.103, 7.235], [2.878, 3.6, 11.87], [9.012, 0.986, 11.249], [1.512, 9.627, 7.711], [6.507, 8.542, 10.646], [10.091, 1.973, 8.305], [9.192, 7.049, 9.728], [4.341, 4.048, 9.583], [7.318, 10.379, 5.249], [6.883, 0.975, 9.566], [4.01, 4.493, 11.12], [6.996, 9.794, 11.572], [7.854, 5.862, 5.964], [1.434, 7.113, 5.947], [10.474, 7.986, 10.23], [0.233, 9.744, 12.231], [1.994, 0.681, 5.682], [9.397, 4.352, 7.335], [0.714, 8.307, 11.686], [0.076, 0.67, 11.508], [1.305, 3.263, 11.672], [8.126, 4.026, 12.104], [5.114, 7.961, 11.266], [5.011, 2.874, 6.046], [5.503, 6.865, 5.746], [4.252, 7.87, 5.754], [7.79, 7.566, 10.408], [2.328, 8.218, 11.855], [0.869, 0.577, 10.082], [9.069, 6.907, 8.06], [4.816, 9.271, 5.038], [3.072, 8.228, 9.562], [3.461, 6.007, 11.062], [6.752, 3.532, 11.46], [2.5, 8.381, 8.102], [2.096, 2.129, 6.438], [8.59, 2.023, 6.239], [3.547, 7.61, 10.968], [5.71, 4.23, 5.465], [5.738, 3.947, 8.73], [9.372, 5.025, 12.003], [0.321, 4.375, 12.286], [7.412, 0.789, 11.094], [9.035, 5.957, 13.34], [1.685, 7.072, 7.566], [0.053, 6.23, 5.828], [9.991, 10.393, 5.955], [1.025, 9.971, 6.18], [5.42, 4.338, 11.932], [6.66, 10.376, 8.417], [6.28, 5.552, 6.252], [3.852, 8.416, 7.221], [5.303, 1.534, 5.164], [3.381, 3.003, 6.012], [5.571, 2.79, 7.591], [1.128, 8.597, 5.352], [0.844, 1.844, 12.331], [5.718, 0.02, 5.612], [2.946, 6.941, 5.261], [-0.262, 3.418, 21.048], [6.912, 10.202, 19.48], [4.976, 10.001, 23.056], [6.596, 1.655, 16.731], [-0.271, 8.64, 21.007], [4.974, 4.754, 23.057], [8.497, 6.143, 19.282], [6.727, 4.428, 24.868], [6.726, 9.679, 24.869], [3.224, 5.868, 23.35], [6.196, 6.686, 14.136], [-0.26, 0.875, 21.175], [8.493, 2.295, 20.727], [8.475, 10.002, 23.052], [-0.267, 1.986, 24.815], [6.725, 11.117, 23.342], [-0.283, 4.848, 19.625], [1.47, 2.28, 20.718], [6.738, 4.83, 19.541], [8.478, 2.027, 22.861], [3.227, 1.986, 24.815], [1.472, 4.755, 23.058], [4.97, 3.604, 19.17], [8.536, 0.925, 19.21], [3.227, 11.116, 23.343], [3.268, 8.649, 20.97], [-0.277, 4.426, 24.876], [8.542, 8.943, 19.187], [4.961, 11.201, 19.317], [4.976, 7.278, 22.866], [1.475, 8.532, 24.447], [6.716, 6.141, 21.185], [1.475, 3.279, 24.442], [3.238, 4.804, 19.55], [8.476, 3.281, 24.443], [-0.157, 9.957, 17.123], [-0.254, 10.082, 19.586], [-0.279, 9.679, 24.87], [-0.275, 5.866, 23.35], [8.455, 7.52, 20.7], [3.194, 0.874, 21.208], [1.478, 2.032, 22.855], [6.778, 0.881, 21.168], [1.47, 7.495, 20.708], [3.221, 4.426, 24.871], [4.94, 7.433, 20.726], [3.134, 10.132, 19.616], [8.478, 4.751, 23.056], [6.718, 1.989, 24.813], [-0.272, 6.131, 21.203], [-0.268, 7.238, 24.819], [-0.276, 11.118, 23.342], [6.592, 8.648, 20.73], [1.48, 7.282, 22.863], [1.474, 10.006, 23.06], [8.475, 7.278, 22.866], [6.727, 7.238, 24.821], [1.452, 6.123, 19.242], [4.99, 2.23, 20.702], [4.974, 2.028, 22.857], [3.227, 9.676, 24.869], [4.976, 8.53, 24.447], [1.447, 3.666, 19.182], [6.722, 3.384, 20.977], [8.476, 8.534, 24.445], [3.211, 6.099, 21.176], [4.511, 8.676, 18.741], [4.973, 3.281, 24.44], [6.727, 5.868, 23.348], [3.226, 7.235, 24.825], [8.512, 3.682, 19.21], [3.233, 3.377, 20.983], [0.928, 4.799, 16.282], [5.46, 9.118, 17.875], [6.706, 4.969, 17.256], [8.219, 10.171, 14.476], [10.699, 7.159, 12.679], [8.73, 11.194, 14.248], [0.769, 9.492, 16.566], [1.506, 0.884, 19.233], [-0.403, 7.286, 14.83], [6.203, 2.245, 15.859], [3.308, 1.0, 15.368], [4.97, 6.082, 19.268], [4.335, 10.168, 13.772], [7.791, 4.967, 16.621], [1.461, 8.913, 19.19], [3.974, 6.037, 14.35], [5.302, 9.174, 16.69], [1.677, 9.068, 15.992], [5.092, 6.359, 14.259], [7.708, 9.158, 14.69], [3.086, 4.878, 17.142], [3.819, 0.325, 14.569], [1.996, 4.838, 16.703], [9.932, 6.859, 13.737]]}, "run_times": ["melt and quench of 2 cells with the learned potential PET-MAD, 64 runs (168 atoms): 2,936 to 5,599 s each on 4 vCPUs (AMD EPYC).", "r²SCAN relaxation, 125 runs (168 atoms): 223 to 1,000 s each on 16 vCPUs (AMD EPYC, Intel Xeon).", "HSE06 single point, 3 runs (168 atoms): 396 to 629 s each on 16 vCPUs (AMD EPYC).", "r²SCAN relaxation (168 atoms): 431 s on 16 vCPUs (AMD EPYC)."]}